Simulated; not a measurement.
{"what": "The passage of one Bi atom through monolayer 1T-PtSe₂ with one Pt vacancy.", "series": ["Metals through monolayer 1T-PtSe₂ with one Pt vacancy (the metal changes)", "Bi through openings in monolayer 1T-PtSe₂ (the opening changes)", "Bi through sheets with one metal vacancy (the sheet changes)"], "method": "Plane-wave PAW DFT in our DFT code, with a smooth cutoff about 570 eV, Gaussian smearing of 0.01 eV, a dipole correction and a search for lower electronic states at each minimum and top. Structures, and every value that names no other method, are from r²SCAN+rVV10 on Γ alone, at its own lattice constant. The values of HSE06+rVV10, rev-vdW-DF2, RPBE are single points at those structures, and not their own minima or saddles. HSE06's rVV10 has our DFT code's own fitted damping. RPBE has no dispersion. Each value under energies includes the change that r²SCAN+rVV10 gave on a Γ-centred 3×3 k-mesh. The periodic cell is neutral, with one guest, and the sheet free-standing, with no substrate, metal film or field. Energies are static, with no zero-point or thermal terms, and with collinear spin and no spin–orbit coupling.", "search": "The learned potential PET-MAD-S 1.6 proposed the structures: it dropped the atom on up to ten spots of each face (or of one, where they're alike) and put it at 16 random places in the sheet, all within 2.7 Å of the defect's middle, and relaxed 4 ways through, of which 2 had their minima relaxed in DFT. The minima and tops given here were then relaxed in r²SCAN+rVV10, with every atom free and the cell fixed, the tops by a climbing elastic band. The atom was also dropped into the widest channel in r²SCAN+rVV10 itself. The path is the lowest over all those hops, which may be joined through copies by symmetry. Hops that looked far lower than the highest weren't climbed. No path was tried on which the atom stays behind in place of one of the sheet's, so a lower route may exist. In the empty opening one Se has moved into the Pt site. If no minimum had that Se back and the guest on that site, one was started so.", "lab_check": "The barriers are unchecked, as we found no measured one for a metal's passage through a known opening. Against related measurements, mostly on supported sheets or bulk crystals, r²SCAN+rVV10 missed two of our marks. Taking a top under the free atom's energy plus 0.3 eV as passable, it gave 4 of 5 reported outcomes (3 of them inferred with DFT's help), but not the only one that was blocked, Au at bilayer silica. For K on graphene it gave a binding 46% (0.46 eV) stronger, and a height just over 7% lower, than those on graphite, against marks of 25% and 7%. It met our marks on 6 bond lengths in graphene's holes (1.2% off on average; 4 are EXAFS fits of N-doped carbon powders) and on adatoms' sites and magnetism (5 of 6 right, but not Co's site).", "known_errors": "The search can miss a lower path or minimum. A second one, with other random starts and twice the effort, moved 5 of 58 random cases' barriers by over 0.1 eV: one down by 0.4 eV (53%), and four up by 8 to 14%. Another learned potential led DFT to a barrier over 0.1 eV lower in 2 of 27 (by 4 to 5%), and to such a deeper minimum in 1 of 28 (by 7% of its binding). Cells about twice as large moved 10 barriers by 0.05 eV on average (1.5% of their mean, but 45% of the smallest), and their binding energies by up to 7%, though the cases that depend most on the k-mesh weren't among them. In 4 cases VASP, on the same structures, differed by up to 0.02 eV in the barrier (at most 8%) and up to 0.13 eV in the binding energy (29% of that one).", "definitions": "A minimum counts if the guest has pulled none of the sheet's atoms from its place and lies within 3.5 Å of the defect's axis, or else only where no other was found. A landing is the lowest such one that an atom dropped from that side relaxed into, which can lie within the sheet, or at which the proposed paths stopped at over 1.8 Å from the middle on that side, if the way from there has the same top. A barrier is the path's top over that landing, so it leaves out the energy to get away again afterwards. The binding energy is the free atom's and the empty sheet's, less that of the deepest minimum that counts, which needn't lie on the path. A height is over the sheet's middle plane, as that lies about the atom. The solid metal is rhombohedral Bi. Here the atoms also count as in their places if all are within 1 Å of their sites in the perfect lattice, though moves and changed bonds count from the rebuilt empty opening.", "empty_sheet": {"cell": "Se32Pt15", "unstrained_lattice_constant_A": 3.684, "faces_are_alike": false, "widest_straight_channel_radius_to_the_nuclei_A": 1.81, "cell_moment_muB": {"r²SCAN+rVV10": 0.0, "HSE06+rVV10": 0.0, "rev-vdW-DF2": 0.0, "RPBE": 0.0}, "highest_filled_and_lowest_empty_level_from_the_upper_vacuum_eV": {"r²SCAN+rVV10": [-5.44, -4.6], "HSE06+rVV10": [-5.63, -4.49]}, "about": "This is the lowest form that was found from starts near the plain cut. One whose atoms have hopped to other sites could be lower.", "largest_move_as_the_opening_relaxed_A": 2.25, "rebuilt": "Its lowest form that was found, which is used here, has moved one Se from a height of -1.3 to -0.2 Å."}, "free_atom_moment_muB": {"r²SCAN+rVV10": 3.0, "HSE06+rVV10": 3.0, "rev-vdW-DF2": 3.0, "RPBE": 3.0}, "energies": {"barrier_from_above_eV": {"r²SCAN+rVV10": 1.43, "HSE06+rVV10": 1.65, "rev-vdW-DF2": 1.17, "RPBE": 1.21}, "barrier_from_below_eV": {"r²SCAN+rVV10": 3.04, "HSE06+rVV10": 3.28, "rev-vdW-DF2": 2.55, "RPBE": 2.35}, "binding_energy_eV": {"r²SCAN+rVV10": 4.88, "HSE06+rVV10": 5.3, "rev-vdW-DF2": 4.57, "RPBE": 3.6}, "top_over_the_free_atom_eV": {"r²SCAN+rVV10": -0.37, "HSE06+rVV10": -0.51, "rev-vdW-DF2": -0.81, "RPBE": 0.01}, "top_over_the_deepest_minimum_eV": {"r²SCAN+rVV10": 4.51, "HSE06+rVV10": 4.79, "rev-vdW-DF2": 3.76, "RPBE": 3.61}, "deepest_minimum_over_the_solid_metal_eV": {"r²SCAN+rVV10": -2.33}, "top_over_the_solid_metal_eV": {"r²SCAN+rVV10": 2.18}, "deepest_minimum_over_an_adatom_on_the_perfect_sheet_eV": {"r²SCAN+rVV10": -4.1, "HSE06+rVV10": -4.27, "rev-vdW-DF2": -3.48, "RPBE": -3.39}, "top_over_an_adatom_on_the_perfect_sheet_eV": {"r²SCAN+rVV10": 0.41, "HSE06+rVV10": 0.51, "rev-vdW-DF2": 0.27, "RPBE": 0.23}}, "rates": {"about": "log₁₀ of the passages a second of an atom at the upper landing, by Arrhenius's law with an assumed, and not calculated, attempt frequency of 10¹³ per second. It leaves out getting away on the far side, and the atom's leaving by easier ways.", "at_100_C": {"r²SCAN+rVV10": -6.3, "HSE06+rVV10": -9.3, "rev-vdW-DF2": -2.8, "RPBE": -3.3, "spread_in_decades": 6.5}, "at_400_C": {"r²SCAN+rVV10": 2.3, "HSE06+rVV10": 0.6, "rev-vdW-DF2": 4.2, "RPBE": 3.9, "spread_in_decades": 3.6}}, "landing_from_above": {"nearest_neighbours_A": {"Se": [2.66, 2.75], "Pt": [2.76]}, "guest_hirshfeld_moment_muB": 0.23, "guest_bader_charge_e": 0.83, "sheet_bonds_opened": ["Se–Se from 2.61 to 3.45 Å", "Pt–Se from 2.55 to 3.54 Å"], "largest_move_of_a_sheet_atom_A": 0.84, "cell_moment_muB": {"r²SCAN+rVV10": 1.0, "HSE06+rVV10": 1.0, "rev-vdW-DF2": 1.0, "RPBE": 1.0}, "highest_filled_and_lowest_empty_level_from_the_upper_vacuum_eV": {"r²SCAN+rVV10": [-4.87, -4.49], "HSE06+rVV10": [-5.04, -4.37]}}, "landing_from_below": {"nearest_neighbours_A": {"Pt": [2.7, 2.7], "Se": [2.8]}, "guest_hirshfeld_moment_muB": 0.1, "guest_bader_charge_e": 0.69, "largest_move_of_a_sheet_atom_A": 0.34, "cell_moment_muB": {"r²SCAN+rVV10": 1.0, "HSE06+rVV10": 1.0, "rev-vdW-DF2": 1.0, "RPBE": 1.0}, "highest_filled_and_lowest_empty_level_from_the_upper_vacuum_eV": {"r²SCAN+rVV10": [-5.56, -5.26], "HSE06+rVV10": [-5.8, -5.2]}}, "deepest_minimum": {"nearest_neighbours_A": {"Se": [2.81, 2.81, 2.81, 2.81, 2.81, 2.81]}, "guest_hirshfeld_moment_muB": 0.06, "guest_bader_charge_e": 1.16, "sheet_bonds_opened": ["Se–Se from 2.60 to 3.80 Å", "Se–Se from 2.61 to 5.62 Å", "Se–Se from 2.68 to 4.14 Å", "Se–Se from 2.68 to 4.14 Å", "Se–Se from 2.60 to 3.80 Å"], "sheet_bonds_made": ["Pt–Se from 3.55 to 2.52 Å", "Pt–Se from 3.55 to 2.52 Å"], "largest_move_of_a_sheet_atom_A": 2.55, "cell_moment_muB": {"r²SCAN+rVV10": 1.0, "HSE06+rVV10": 1.0, "rev-vdW-DF2": 1.0, "RPBE": 1.0}, "highest_filled_and_lowest_empty_level_from_the_upper_vacuum_eV": {"r²SCAN+rVV10": [-5.27, -4.99], "HSE06+rVV10": [-5.58, -4.95]}}, "structures": {"about": "Cartesian positions in Å, from r²SCAN+rVV10, of the guest and of 24 of the sheet's atoms about its way.", "cell": [[14.737, 0.0, 0.0], [-7.368, 12.763, 0.0], [0.0, 0.0, 17.0]], "empty": ["Se 1.89 -1.15 1.36", "Se 0.00 -0.21 -0.15", "Pt -1.84 3.14 -0.05", "Se 0.00 2.02 1.21", "Se -1.96 1.08 -1.46", "Pt 1.82 -3.24 0.06", "Se 3.75 -4.32 1.33", "Se 1.82 -5.30 -1.30", "Pt 3.67 -0.04 -0.03", "Se 5.50 -1.11 1.29", "Se 3.62 -2.17 -1.35", "Pt 1.84 3.14 -0.05", "Se 3.67 2.09 1.30", "Se 1.96 1.08 -1.46", "Pt 5.50 -3.23 -0.05", "Se 5.51 1.01 -1.34", "Se -3.75 -4.32 1.33", "Pt -3.67 -0.04 -0.03", "Se -1.89 -1.15 1.36", "Se -3.62 -2.17 -1.35", "Pt 0.00 -6.42 0.01", "Pt -1.82 -3.24 0.06", "Se 0.00 -4.28 1.34", "Se -1.82 -5.30 -1.30"], "landing_from_above": ["Bi 2.26 -3.36 2.78", "Se 1.79 -1.01 1.45", "Se -0.07 -0.32 -0.60", "Pt -1.83 3.15 -0.08", "Se -0.02 2.44 1.47", "Se -1.86 1.09 -1.51", "Pt 1.65 -3.15 0.10", "Se 4.36 -4.65 1.80", "Se 1.85 -5.24 -1.17", "Pt 3.65 -0.06 0.04", "Se 5.52 -1.08 1.35", "Se 3.58 -2.26 -1.15", "Pt 1.83 3.15 -0.04", "Se 3.67 2.10 1.31", "Se 1.93 1.07 -1.45", "Pt 5.56 -3.25 0.09", "Se 5.45 0.99 -1.33", "Se -3.77 -4.31 1.24", "Pt -3.68 -0.02 -0.17", "Se -1.94 -1.16 1.16", "Se -3.69 -2.16 -1.51", "Pt 0.00 -6.43 0.02", "Pt -1.93 -3.24 -0.09", "Se -0.18 -4.30 1.34", "Se -1.79 -5.36 -1.39"], "landing_from_below": ["Bi 0.00 -2.33 -1.77", "Se 1.90 -1.19 1.29", "Se 0.00 -0.07 -0.12", "Pt -1.84 3.16 -0.02", "Se 0.00 2.30 1.41", "Se -1.94 1.11 -1.44", "Pt 1.89 -3.26 -0.07", "Se 3.75 -4.34 1.38", "Se 1.86 -5.38 -1.37", "Pt 3.68 -0.05 -0.05", "Se 5.50 -1.10 1.30", "Se 3.74 -2.18 -1.37", "Pt 1.84 3.16 -0.02", "Se 3.68 2.08 1.30", "Se 1.94 1.11 -1.44", "Pt 5.54 -3.24 0.00", "Se 5.52 1.02 -1.35", "Se -3.75 -4.34 1.38", "Pt -3.68 -0.05 -0.04", "Se -1.91 -1.19 1.29", "Se -3.74 -2.18 -1.37", "Pt 0.00 -6.43 -0.05", "Pt -1.89 -3.26 -0.07", "Se 0.00 -4.26 1.21", "Se -1.86 -5.38 -1.37"], "deepest_minimum": ["Bi 0.00 0.00 0.00", "Se 2.07 -1.19 1.47", "Se 0.00 -2.39 -1.48", "Pt -1.86 3.22 0.00", "Se 0.00 2.39 1.47", "Se -2.07 1.20 -1.48", "Pt 1.86 -3.22 0.00", "Se 3.69 -4.26 1.34", "Se 1.84 -5.32 -1.34", "Pt 3.72 0.00 0.00", "Se 5.53 -1.07 1.34", "Se 3.70 -2.14 -1.32", "Pt 1.86 3.22 0.00", "Se 3.70 2.14 1.33", "Se 2.07 1.20 -1.48", "Pt 5.53 -3.19 0.01", "Se 5.53 1.07 -1.34", "Se -3.69 -4.25 1.34", "Pt -3.72 0.00 0.00", "Se -2.07 -1.19 1.47", "Se -3.70 -2.14 -1.33", "Pt 0.00 -6.39 -0.01", "Pt -1.86 -3.22 0.00", "Se 0.00 -4.27 1.32", "Se -1.84 -5.32 -1.34"]}, "run_times": ["relaxation with r²SCAN+rVV10 in our DFT code (3 atoms): 9 s on 8 vCPUs (AMD EPYC).", "starting structures, relaxed by the learned potential PET-MAD-S 1.6 (47 atoms): 36 s on 4 vCPUs (AMD EPYC).", "r²SCAN+rVV10 relaxations in our DFT code, with searches for lower electronic states, 36 runs (47 to 48 atoms): 65 to 1,350 s each on 16 vCPUs (AMD EPYC, AMD EPYC 9755, Intel Xeon, Intel Xeon 6975P-C).", "a search for resting places and paths, by the learned potential PET-MAD-S 1.6 (48 atoms): 613 s on 8 vCPUs (Intel Xeon).", "r²SCAN+rVV10 climbing elastic band in our DFT code, with a search for lower electronic states at its top, 5 runs (48 atoms): 1,240 to 4,973 s each on 16 vCPUs (AMD EPYC, Intel Xeon).", "single points in our DFT code, with searches for lower electronic states, by r²SCAN+rVV10, rev-vdW-DF2, RPBE, 6 runs (1 to 48 atoms): 103 to 3,278 s each on 16 vCPUs (AMD EPYC, Intel Xeon).", "HSE06+rVV10 single point in our DFT code, started from r²SCAN+rVV10's, with searches for lower electronic states, 4 runs (48 atoms): 25 to 65 s each on one H100.", "single points in our DFT code, with searches for lower electronic states, by r²SCAN+rVV10 (47 atoms): 2,479 s on 16 vCPUs (Intel Xeon).", "HSE06+rVV10 single point in our DFT code, started from r²SCAN+rVV10's, with searches for lower electronic states, 2 runs (1 to 47 atoms): 13 to 75 s each on one H200.", "r²SCAN+rVV10 relaxation of the solid metal in our DFT code (2 atoms): 45 s on 8 vCPUs (Intel Xeon)."]}